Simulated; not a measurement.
{"formula": "Cs2BiCuBr6", "space_group": "Fm-3m", "property": "refractive index and optical absorption", "method": {"name": "r²SCAN with spin–orbit coupling, by independent particles, with the shift that would give HSE06's gap without the coupling, and without excitons, local fields or phonons", "program": "dft", "known_error": "In our tests it missed 15 measured gaps of compounds of Tl, Pb or Bi by 0.4 eV on average, mostly too low, and eight refractive indices were 4% too high."}, "notes": ["Each transition is smeared by 0.1 eV, which limits how well an onset is placed.", "The remaining notes are on the crystal's structure and ground state.", "r²SCAN binds monovalent Cu in halides too weakly against divalent Cu and the metal, by 0.3 to 0.5 eV for each Cu atom in our tests against measurement. So it makes the real CuCl, CuBr and CuI unstable, and halides with less Cu too stable.", "r²SCAN+rVV10 puts Cu's and Ag's filled d levels too high, so such a compound's gap is typically 1 to 2 eV too narrow, and can close.", "With spin–orbit coupling a gap in r²SCAN+rVV10 is usually too narrow, so it needn't be nearer the real one than the gap without."], "caution": "Some of these results are doubtful; see the notes after them.", "values": {"refractive_index_at_long_wavelengths": 2.39, "electronic_permittivity": 5.71, "refractive_index_at_589_nm": 3.01, "abbe_number": null, "onset_of_direct_absorption_at_1_per_μm_eV": 2.19, "onset_above_band_gap_eV": 0.72, "onset_of_direct_absorption_at_10_per_μm_eV": 2.41, "direct_absorption_at_589_nm_per_μm": 0, "efficiency_of_an_ideal_solar_cell_0.5_μm_thick_by_direct_absorption_percent": 11.1}, "structure": {"cell": {"a": 10.953}, "sites": [["Cs", "8c", 0.25, 0.25, 0.25], ["Bi", "4a", 0, 0, 0], ["Cu", "4b", 0.5, 0.5, 0.5], ["Br", "24e", 0.2609, 0, 0]], "relaxed_in": "r²SCAN+rVV10", "starting_structure": "a calculated one from the Alexandria database"}, "ground_state": {"method": "r²SCAN+rVV10", "program": "dft", "energy_above_hull_meV_per_atom": 12, "magnetic_order": "none"}, "notes_on_the_results": {"notes": ["Every transition is moved up by 1.06 eV, which without the coupling would make the least direct gap 2.83 eV, as in HSE06. The coupling narrows r²SCAN's least direct gap by 0.64 eV, to 1.13 eV, which the shift makes 2.19 eV. It narrows r²SCAN's band gap by 0.14 eV, and the same change turns the 1.61 eV in HSE06 into 1.47 eV.", "Up to 9 eV, the mean ε₂, smoothed by 0.1 eV, has peaks of 14 at 2.7 eV, 6.3 at 4.2 eV and 3.2 at 5.8 eV.", "The index rises by 1.2545 from 656 to 486 nm, for an Abbe number of 1.6, which doesn't count, since the crystal absorbs at or near those wavelengths.", "Sunlight (AM1.5G) offers 29.9 mA/cm² above the band gap of 1.47 eV, of which a film 500 nm thick on a mirror, with no reflection at its front, absorbs 10.5 by direct transitions. With only the radiative loss of a perfect absorber with that gap, a film's efficiency would be 11.1%. With so indirect a gap a real film also absorbs with a phonon's help, as silicon does, and could be far more efficient.", "Without the coupling, by the same functional and shift, absorption would reach 1 per μm at 2.83 eV, which is 1.22 eV above its band gap of 1.61 eV; the index at 589 nm would be 2.53; a film's efficiency would be 3.3%.", "HSE06's own gap with the coupling is 1.34 eV, where this spectrum takes 1.47."]}, "run_times": {"this_property": ["r²SCAN single point, 2 runs (10 atoms): 6 s (3×3×3 k-mesh) and 8 s (5×5×5 k-mesh) on 4 vCPUs (Intel Xeon).", "r²SCAN single point with band energies, 2 runs (10 atoms, 3×3×3 k-mesh): 9 s (bands at 6 k-points) and 13 s (bands at 22 k-points) on 4 vCPUs (Intel Xeon).", "HSE06 single point (10 atoms, 4×4×4 k-mesh): 22 s on 16 vCPUs (Intel Xeon).", "r²SCAN+SOC single point with band energies (10 atoms, 3×3×3 k-mesh, with a search for the band edges over many further k-points): 8 s on 16 vCPUs (Intel Xeon).", "r²SCAN+SOC single point with independent-particle optics (10 atoms, 5×5×5 k-mesh, 25×25×25 k-mesh for the optics, 208 bands): 6.0 min on 16 vCPUs (AMD EPYC).", "r²SCAN single point with independent-particle optics (10 atoms, 5×5×5 k-mesh, 25×25×25 k-mesh for the optics, 104 bands): 84 s on 16 vCPUs (Intel Xeon).", "r²SCAN single point with independent-particle optics (10 atoms, 4×4×4 k-mesh, 104 bands, k·p interpolation between the k-points): 47 s on 4 vCPUs (Intel Xeon).", "Together these used 2.2 vCPU-hours."]}}